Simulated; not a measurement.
{"formula": "SrAgAsO4", "space_group": "Cmcm", "property": "Seebeck coefficient against doping and temperature", "of": {"carriers": "holes"}, "method": {"name": "Boltzmann equation at a constant relaxation time, on r²SCAN's bands with spin–orbit coupling", "program": "The DFT code and BoltzTraP2 26.3.1", "known_error": "In our only tests with gaps over 1 eV in r²SCAN, on three oxides and TiCoSb, whose gaps reach 2.2 eV, it fell short of all 14 measured coefficients, typically by a third."}, "notes": ["BoltzTraP2 interpolated the bands from 201 k-points that symmetry leaves distinct, and misses further points near the edges by about 1 meV.", "Each mass is that of one parabolic band with as many holes and the same conductivity or Seebeck coefficient.", "The values without an axis are for grains of all orientations side by side.", "While one sign of carrier conducts, the coefficient depends on how the relaxation time changes with energy, and not on its length. The second set of values has scattering in proportion to the density of states, which in doped crystals missed measurements by more, nearly always falling short, and sometimes had the wrong sign.", "Doping only moves the Fermi level in the static crystal's bands, which is crude at 10²¹ per cm³. Phonon drag and polarons are left out, and whether the crystal can be so doped or so heated isn't calculated.", "The remaining notes are on the crystal's structure and ground state.", "r²SCAN puts Cu's and Ag's filled d levels too high, so such a compound's gap is typically 0.8 to 1.5 eV too narrow, and can close."], "caution": "Some of these results are doubtful; see the notes after them.", "structure": {"cell": {"a": 6.1, "b": 9.677, "c": 7.206}, "sites": [["Ag", "4c", 0, 0.3146, 0.25], ["Sr", "4a", 0, 0, 0], ["As", "4c", 0, 0.647, 0.25], ["O", "8f", 0, 0.2521, 0.5593], ["O", "8g", 0.2231, 0.541, 0.25]], "relaxed_in": "r²SCAN", "starting_structure": "a calculated one, made by putting other elements into a structure from the Materials Project or the Crystallography Open Database and relaxing it with the learned potential PET-OMat"}, "values": {"net_doping_per_cm3": [1e+18, 1e+19, 1e+20, 1e+21], "seebeck_coefficient_microvolt_per_K": {"300 K": [671, 473, 280, 118], "600 K": [763, 564, 367, 178], "900 K": [800, 602, 404, 208]}, "seebeck_coefficient_with_scattering_by_density_of_states_microvolt_per_K": {"300 K": [608, 410, 218, 74], "600 K": [712, 514, 318, 144], "900 K": [766, 568, 370, 182]}, "seebeck_coefficient_by_axis_microvolt_per_K": {"a": {"300 K": [700, 502, 308, 138], "600 K": [786, 587, 389, 194], "900 K": [817, 619, 420, 221]}, "b": {"300 K": [654, 456, 262, 103], "600 K": [744, 546, 349, 162], "900 K": [785, 587, 389, 195]}, "c": {"300 K": [678, 480, 286, 121], "600 K": [768, 570, 372, 182], "900 K": [804, 606, 407, 210]}}, "conductivity_over_relaxation_time_1e18_per_ohm_m_s": {"300 K": [0.016, 0.16, 1.6, 15], "600 K": [0.015, 0.15, 1.5, 14], "900 K": [0.013, 0.14, 1.3, 13]}, "conductivity_over_relaxation_time_by_axis_1e18_per_ohm_m_s": {"a": {"300 K": [0.0039, 0.039, 0.4, 4.5], "600 K": [0.0044, 0.044, 0.44, 4.6], "900 K": [0.0044, 0.044, 0.44, 4.4]}, "b": {"300 K": [0.016, 0.16, 1.6, 13], "600 K": [0.013, 0.13, 1.3, 11], "900 K": [0.011, 0.11, 1.1, 9.9]}, "c": {"300 K": [0.028, 0.28, 2.9, 28], "600 K": [0.027, 0.27, 2.7, 27], "900 K": [0.025, 0.25, 2.5, 25]}}, "fermi_level_below_the_valence_band_top_eV": {"300 K": [-0.14, -0.08, -0.01, 0.08], "600 K": [-0.33, -0.21, -0.09, 0.05], "900 K": [-0.55, -0.37, -0.19, 0.01]}, "conductivity_mass_in_electron_masses": {"300 K": [1.7, 1.7, 1.7, 1.9], "600 K": [1.9, 1.9, 1.9, 2.0], "900 K": [2.1, 2.1, 2.1, 2.2]}, "seebeck_mass_in_electron_masses": {"300 K": [4.0, 4.0, 4.0, 4.4], "600 K": [4.0, 4.0, 4.0, 3.9], "900 K": [3.6, 3.6, 3.6, 3.4]}, "highest_power_factor_over_relaxation_time_1e10_W_per_m_K2_s": {"300 K": 21, "600 K": 45, "900 K": 56}, "doping_at_that_power_factor_per_cm3": {"300 K": 9e+20, "600 K": 1e+21, "900 K": 1e+21}, "seebeck_coefficient_at_that_power_factor_microvolt_per_K": {"300 K": 122, "600 K": 178, "900 K": 208}, "gap_of_these_bands_eV": 1.9}, "ground_state": {"method": "r²SCAN", "program": "dft", "energy_above_hull_meV_per_atom": 37, "magnetic_order": "none"}, "notes_on_the_results": {"notes": ["The bands have a gap of 1.90 eV, against a gap of 1.93 eV without spin–orbit coupling.", "Within 0.3 eV of their top, the valence bands have maxima at the zone-boundary point k = (0, 1, 0.5) (one valley, shared by 2 bands). Here k is in the reciprocal axes of the conventional cell. Valleys with a barrier of under 15 meV between them count as one.", "The highest power factor is sought among the dopings of 10¹⁷ to 10²¹ per cm³ that give the coefficient the carriers' own sign, and leave the Fermi level within 0.5 eV of the gap. At 600 and 900 K it is still rising at one of those limits."]}, "run_times": {"this_property": ["r²SCAN+SOC single point with band energies, 3 runs (14 atoms, 48 k-points): from 16 s (bands at 40 k-points) to 39 s (bands at 156 k-points) on 16 vCPUs (AMD EPYC), summing to 79 s.", "BoltzTraP2, band interpolation and Boltzmann transport (14 atoms, 7 bands, 201 irreducible k-points): 4 s on 4 vCPUs (Intel Xeon).", "BoltzTraP2, band interpolation and search for valleys (14 atoms, 7 bands, 201 irreducible k-points): 2 s on 4 vCPUs (AMD EPYC).", "Together these used 21 vCPU-minutes."]}}